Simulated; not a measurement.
{"formula": "YBO2Te", "space_group": "Cmc2_1", "property": "second-order optical susceptibility", "method": {"name": "r²SCAN perturbation theory to third order, for the electrons at low frequency with the ions held", "program": "The DFT code, with our own scripts for the figures over directions", "known_error": "In our tests on 17 crystals with gaps over 1.5 eV in r²SCAN, a main entry was typically 15% from the one measured with infrared light and at worst 3 times it, in NaNO₂, and small entries were far rougher."}, "notes": ["The response has local fields but no excitons, and keeps r²SCAN's own gap, which is about 1.7 eV on its k-mesh, though a mesh can miss the band edges.", "d is half of χ⁽²⁾, in Voigt's notation with x, y and z along a, b and c. Symmetry, and Kleinman's at low frequency, gives the entries that aren't listed, and all change sign in the inverted crystal.", "A powder's d is Kurtz and Perry's root mean square over orientations, which ignores phase matching. The largest d is a size, without its sign.", "Miller's ratio is the powder's d over the cube of the mean linear susceptibility.", "The values leave out spin–orbit coupling.", "The remaining notes are on the crystal's structure and ground state.", "The gap in r²SCAN is typically 20 to 30% too narrow, by our tests."], "values": {"powder_d_pm_per_V": 1.29, "largest_d_with_pump_and_harmonic_polarised_alike_pm_per_V": 1.83, "light_polarised_for_that_d": "at θ = 58° from z and φ = 0° from x", "d_pm_per_V": {"d31": 1.71, "d32": 0.94, "d33": -0.87}, "refractive_indices_for_light_polarised": {"along a": 2.417, "along b": 1.884, "along c": 2.112}, "miller_ratio_pm_per_V": 0.027}, "structure": {"cell": {"a": 6.101, "b": 16.483, "c": 4.229}, "sites": [["Y", "4a", 0, 0.1783, 0], ["B", "4a", 0, 0.0403, 0.4151], ["O", "4a", 0, 0.0308, 0.0871], ["O", "4a", 0, 0.1164, 0.5153], ["Te", "4a", 0, 0.3227, 0.5057]], "relaxed_in": "r²SCAN", "starting_structure": "a guess, made by putting other elements into another crystal's structure, and relaxing or resizing it with learned potentials"}, "ground_state": {"method": "r²SCAN", "program": "dft", "energy_above_hull_meV_per_atom": 0, "magnetic_order": "none"}, "run_times": {"this_property": ["r²SCAN DFPT Raman tensors and χ⁽²⁾ with their ground state (10 atoms, 96 k-points, 704-point k-mesh for the density and further k-points of its own for the field's response): 3.8 min on 16 vCPUs (Intel Xeon)."]}}